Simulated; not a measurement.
{"formula": "Mn3C", "space_group": "Pnma", "property": "electric field gradients and quadrupole couplings", "method": {"name": "r²SCAN", "program": "dft", "known_error": "In our tests on 74 crystals, none a known magnet or with a U, 83 quadrupole couplings lay typically 10% from the measured ones, but small ones can be far off, and in four salts with nearly degenerate d orbitals Fe's Mössbauer splittings were mostly 1.6 to 3 times too large."}, "notes": ["The gradients are for atoms at rest. Vzz is the tensor's principal value of largest size. A coupling is the size of eQVzz/h, for the isotope's tabulated quadrupole moment Q (Stone, IAEA, INDC(NDS)-0833, 2021). A site's number counts its element's sites in the structure's order.", "The gradients are those of the magnetic state, whose order, uneven filling of the orbitals or slight distortion can give a site a gradient or an asymmetry that the structure's symmetry forbids. Where it makes a site's atoms differ, the largest is given. An NQR line leaves out the hyperfine field of that order, which would split it.", "The remaining notes are on the crystal's structure and ground state.", "A real form can lie above another if it is made at high pressure or temperature. DFT can also misrank two forms, as r²SCAN puts rutile above anatase, and hcp Co above bcc.", "r²SCAN can give a metal moments that are too large, or that the real one lacks, and can choose the wrong order."], "caution": "Some of these results are doubtful; see the notes after them.", "values": {"sites": {"Mn1": {"Vzz_1e21_V_per_m2": -5.01, "asymmetry": 0.52, "Vzz_axis": "towards a neighbouring C", "isotope": "55Mn", "quadrupole_coupling_size_MHz": 39.9, "highest_NQR_line_MHz": 11.4}, "Mn2": {"Vzz_1e21_V_per_m2": 3.27, "asymmetry": 0.47, "Vzz_axis": "at 77° to its shortest bond (to C)", "isotope": "55Mn", "quadrupole_coupling_size_MHz": 26.1, "highest_NQR_line_MHz": 7.52}, "C": {"Vzz_1e21_V_per_m2": -0.98, "asymmetry": 0.95}}}, "structure": {"cell": {"a": 5.211, "b": 7.033, "c": 4.684}, "sites": [["Mn", "4c", 0.0439, 0.25, 0.1677], ["Mn", "8d", 0.1744, 0.0701, 0.6677], ["C", "4c", 0.3748, 0.25, 0.9337]], "relaxed_in": "r²SCAN", "starting_structure": "a calculated one from the Materials Project"}, "ground_state": {"method": "r²SCAN", "program": "dft", "energy_above_hull_meV_per_atom": 98, "magnetic_order": "ferrimagnetic", "kind_of_order_is_decided_in_this_method": false}, "notes_on_the_results": {"notes": ["By Löwdin's projections, Mn1's d orbitals hold 5.64 electrons, and dxy + dx²−y² − (dxz + dyz)/2 − dz² is −0.04, with z along the axis of Vzz; Mn2's d orbitals hold 5.74 electrons, and dxy + dx²−y² − (dxz + dyz)/2 − dz² is −0.01, with z along the axis of Vzz. These counts move charge from anions to cations, so they compare only between sites with like neighbours, and to about 0.03 electron. A positive imbalance makes Vzz more positive, but uneven p orbitals, which aren't counted, often outweigh it.", "At C, a coarser mesh of k-points may change the gradient by up to a quarter, or by 0.04 × 10²¹ V/m² where it is small.", "Where the asymmetry is near 1, Vzz's sign and axis say little.", "The remaining notes are on the crystal's structure and ground state.", "Another structure of this formula, one built by analogy with a form of Fe₃C, in space group P6_322, lies 29 meV per atom below the crystal.", "The magnetic order is undecided, since the lowest states are too close to rank with confidence."]}, "run_times": {"this_property": ["r²SCAN single point with electric field gradients, 2 runs (16 atoms, spin-polarised): 62 s (490 k-points) and 1.9 min (1,080 k-points) on 16 vCPUs.", "r²SCAN single point (16 atoms, 490 k-points, spin-polarised): 60 s on 16 vCPUs (AMD EPYC).", "Together these used 63 vCPU-minutes."]}}